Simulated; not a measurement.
{"formula": "Rb2Au2Se3", "space_group": "C2/c", "property": "orbital make-up of the electronic states", "method": {"name": "r²SCAN+rVV10, with Löwdin's projections of the states", "program": "our DFT code", "known_error": "In our tests on 61 crystals, our DFT code and VASP agreed within 0.05 eV on a centre and 1 point on a share nine times in ten, but another choice of orbitals often changes a share by 10 to 60% of itself, and typically moves a centre by 0.1 eV, or by 0.3 for an early metal's d and 0.7 for a metal's p."}, "notes": ["Our DFT code projects the states on free atoms' orbitals, made orthogonal by Löwdin's method, and our own script averages over energy, so counts and shares are approximate.", "A shell's centre is the mean energy of the middle 80% of its filled states, over all its element's atoms, and its marks are the means around their 10% and 90% points. Its count includes its share of the bonds, so a formally empty shell has one too.", "Energies are from the valence-band top, and states are counted down to −12 eV, or −17 for Rb 4p and Se 4p. A shell may have gaps between its marks, so its centre is a mean and needn't be a level. Weight in a distant band can pull a mark far out, and the centre too.", "The shares of the highest filled and the lowest empty state are means over any states that are degenerate with them. Those within 0.3 eV can differ, since a flatter band nearby can outweigh that state.", "The rest of the states lies in shells that aren't named, such as most elements' outer s, or in no orbital, as between the atoms. Most metals' empty p shells aren't projected on, so their neighbours' counts and shares take in part of that weight.", "These states are calculated without spin–orbit coupling, which would split Au 5d, Rb 4p and Se 4p.", "The remaining notes are on the crystal's structure and ground state.", "The gap in r²SCAN+rVV10 is typically 20 to 30% too narrow, by our tests."], "structure": {"cell": {"a": 9.517, "b": 12.894, "c": 6.999, "beta": 90.76}, "sites": [["Rb", "8f", 0.2363, 0.1099, 0.1365], ["Au", "8f", 0.0687, 0.2923, 0.459], ["Se", "4e", 0, 0.4332, 0.25], ["Se", "8f", 0.1149, 0.1477, 0.6721]], "relaxed_in": "r²SCAN+rVV10", "starting_structure": "a calculated one, made by putting other elements into a structure from the Materials Project or the Crystallography Open Database and relaxing it with the learned potential PET-OMat"}, "values": {"filled_shells": {"Rb 4p": {"electrons_per_atom": 6.0, "centre_eV": -10.85, "lower_mark_eV": -11.0, "upper_mark_eV": -10.8}, "Au 5d": {"electrons_per_atom": 9.6, "centre_eV": -3.22, "lower_mark_eV": -4.7, "upper_mark_eV": -1.8}, "Se 4p": {"electrons_per_atom": 4.6, "centre_eV": -2.31, "lower_mark_eV": -5.1, "upper_mark_eV": -0.4}}, "shares_within_0.3_eV_of_the_valence_band_top_percent": {"Se 4p": 81, "Au 5d": 12, "the rest": 7}, "shares_within_0.3_eV_of_the_conduction_band_bottom_percent": {"Se 4p": 69, "Au 5d": 6, "the rest": 25}, "shares_of_the_highest_filled_state_percent": {"Se 4p": 79, "Au 5d": 11, "the rest": 10}, "shares_of_the_lowest_empty_state_percent": {"Se 4p": 69, "Au 5d": 6, "the rest": 25}}, "ground_state": {"method": "r²SCAN+rVV10", "program": "our DFT code", "energy_above_hull_meV_per_atom": 33, "magnetic_order": "none"}, "notes_on_the_results": {"notes": ["The highest energy at which Rb 4p holds most of the states is −10.66 eV, and the next band begins 5.10 eV above that."]}, "run_times": {"this_property": ["Our DFT code, r²SCAN+rVV10 single point with density of states (14 atoms, 4×4×4 k-mesh, 8×8×8 k-mesh for the density of states): 73 s on 16 vCPUs (Intel Xeon)."]}}